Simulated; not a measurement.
{"series": "The ions of WOIₙ, in the gas", "what_changes": "the number of I ligands, n", "about": "These values are gathered from the members' own records, and the series may have further members that aren't given here. A pair of members is compared in the methods that have both. The methods disagree on it if two put it in opposite orders, each by more than any stated margin, and it's otherwise too close to tell if one is within that margin. Signs are counted likewise. A percentage is null where the mean size is within the margin. Agreement between methods doesn't show that they're right.", "quantities": [{"quantity": "the vertical ionisation energy, in eV", "methods_and_checks": ["Single points in PySCF, in a triple-zeta basis with diffuse functions (quadruple zeta for CCSD(T)), on ωB97X-D3(BJ) structures, with a shared spin–orbit shift and, unless the value is vertical, zero-point energy. A member may never have been made. The check that follows covers only the members that are marked as within it. On 24 measured vertical ionisation energies of transition metals' compounds (d⁰ and d¹⁰ halides and oxides, metallocenes and two carbonyls), ωB97M-V is off by a mean of 0.22 eV (2.3%), which passes the limit of 5% that was set beforehand, as do its trends."], "members": [{"member": "WO", "note": "The methods disagree on the spin of WO: the singlet is lower in r²SCAN-D4, by up to 0.03 eV. The relaxed WO is taken as the triplet in every method.", "ωB97M-V": 8.09, "PBE0-D3(BJ)": 7.76, "r²SCAN-D4": 7.59, "B2GP-PLYP-D3(BJ)": 7.89, "CCSD(T)": 7.95}, {"member": "WOI", "ωB97M-V": 8.66, "PBE0-D3(BJ)": 8.64, "r²SCAN-D4": 8.6, "B2GP-PLYP-D3(BJ)": 8.48, "CCSD(T)": 8.54}, {"member": "WOI2", "note": "ωB97M-V is 0.37 eV from CCSD(T) for this value, so the main value is unsure.", "ωB97M-V": 8.5, "PBE0-D3(BJ)": 8.28, "r²SCAN-D4": 8.08, "B2GP-PLYP-D3(BJ)": 8.03, "CCSD(T)": 8.13}], "agreement": {"margin": 0.05, "all methods": {"on_each_member's_sign": {"agree": 3, "disagree": 0}, "on_each_pair's_order": {"agree": 3, "disagree": 0}}, "PBE0-D3(BJ) against ωB97M-V": {"on_each_member's_sign": {"agree": 3, "disagree": 0}, "on_each_pair's_order": {"agree": 3, "disagree": 0}, "mean_difference": -0.19, "mean_absolute_difference_as_percent_of_the_mean_size": 2.3, "mean_absolute_difference_in_changes_between_members_as_percent_of_their_mean_size": 54.4}, "r²SCAN-D4 against ωB97M-V": {"on_each_member's_sign": {"agree": 3, "disagree": 0}, "on_each_pair's_order": {"agree": 3, "disagree": 0}, "mean_difference": -0.327, "mean_absolute_difference_as_percent_of_the_mean_size": 3.9, "mean_absolute_difference_in_changes_between_members_as_percent_of_their_mean_size": 77.2}, "B2GP-PLYP-D3(BJ) against ωB97M-V": {"on_each_member's_sign": {"agree": 3, "disagree": 0}, "on_each_pair's_order": {"agree": 3, "disagree": 0}, "mean_difference": -0.283, "mean_absolute_difference_as_percent_of_the_mean_size": 3.4, "mean_absolute_difference_in_changes_between_members_as_percent_of_their_mean_size": 50.9}, "CCSD(T) against ωB97M-V": {"on_each_member's_sign": {"agree": 3, "disagree": 0}, "on_each_pair's_order": {"agree": 3, "disagree": 0}, "mean_difference": -0.21, "mean_absolute_difference_as_percent_of_the_mean_size": 2.5, "mean_absolute_difference_in_changes_between_members_as_percent_of_their_mean_size": 43.9}}}, {"quantity": "the adiabatic ionisation energy, in eV", "methods_and_checks": ["Single points in PySCF, in a triple-zeta basis with diffuse functions (quadruple zeta for CCSD(T)), on ωB97X-D3(BJ) structures, with a shared spin–orbit shift and, unless the value is vertical, zero-point energy. A member may never have been made. Each ion has the lowest form that any start reached. Other isomers weren't searched for, and may lie lower. The check that follows covers only the members that are marked as within it. On 23 measured adiabatic ionisation energies of transition metals' compounds (small oxides, carbonyls, Cp compounds and three monofluorides), ωB97M-V is off by a mean of 0.22 eV (2.9%), which passes the limit of 5% that was set beforehand, as do its trends."], "members": [{"member": "WO", "note": "The methods disagree on the spin of WO: the singlet is lower in r²SCAN-D4, by up to 0.03 eV. The relaxed WO is taken as the triplet in every method.", "ωB97M-V": 8.07, "PBE0-D3(BJ)": 7.74, "r²SCAN-D4": 7.58, "B2GP-PLYP-D3(BJ)": 7.88, "CCSD(T)": 7.96}, {"member": "WOI", "ωB97M-V": 8.24, "PBE0-D3(BJ)": 8.18, "r²SCAN-D4": 8.13, "B2GP-PLYP-D3(BJ)": 8.02, "CCSD(T)": 8.16}, {"member": "WOI2", "ωB97M-V": 8.4, "PBE0-D3(BJ)": 8.21, "r²SCAN-D4": 8.04, "B2GP-PLYP-D3(BJ)": 7.97, "CCSD(T)": 8.14}], "agreement": {"margin": 0.05, "all methods": {"on_each_member's_sign": {"agree": 3, "disagree": 0}, "on_each_pair's_order": {"agree": 2, "disagree": 1}}, "PBE0-D3(BJ) against ωB97M-V": {"on_each_member's_sign": {"agree": 3, "disagree": 0}, "on_each_pair's_order": {"agree": 2, "disagree": 0, "too_close_to_tell": 1}, "mean_difference": -0.193, "mean_absolute_difference_as_percent_of_the_mean_size": 2.3, "mean_absolute_difference_in_changes_between_members_as_percent_of_their_mean_size": 81.8}, "r²SCAN-D4 against ωB97M-V": {"on_each_member's_sign": {"agree": 3, "disagree": 0}, "on_each_pair's_order": {"agree": 2, "disagree": 1}, "mean_difference": -0.32, "mean_absolute_difference_as_percent_of_the_mean_size": 3.9, "mean_absolute_difference_in_changes_between_members_as_percent_of_their_mean_size": 115.2}, "B2GP-PLYP-D3(BJ) against ωB97M-V": {"on_each_member's_sign": {"agree": 3, "disagree": 0}, "on_each_pair's_order": {"agree": 2, "disagree": 0, "too_close_to_tell": 1}, "mean_difference": -0.28, "mean_absolute_difference_as_percent_of_the_mean_size": 3.4, "mean_absolute_difference_in_changes_between_members_as_percent_of_their_mean_size": 72.7}, "CCSD(T) against ωB97M-V": {"on_each_member's_sign": {"agree": 3, "disagree": 0}, "on_each_pair's_order": {"agree": 2, "disagree": 0, "too_close_to_tell": 1}, "mean_difference": -0.15, "mean_absolute_difference_as_percent_of_the_mean_size": 1.8, "mean_absolute_difference_in_changes_between_members_as_percent_of_their_mean_size": 54.5}}}, {"quantity": "the adiabatic electron affinity, in eV", "methods_and_checks": ["Single points in PySCF, in a triple-zeta basis with diffuse functions (quadruple zeta for CCSD(T)), on ωB97X-D3(BJ) structures, with a shared spin–orbit shift and, unless the value is vertical, zero-point energy. A member may never have been made. Each ion has the lowest form that any start reached. Other isomers weren't searched for, and may lie lower. The check that follows covers only the members that are marked as within it. On 36 measured adiabatic electron affinities of transition metals' compounds (mostly oxides and carbonyls, with only two halides), ωB97M-V is off by a mean of 0.20 eV (9.8%), which passes the limit of 12% that was set beforehand, as do its trends."], "members": [{"member": "WO", "note": "It's within the check. The methods disagree on the spin of WO: the singlet is lower in r²SCAN-D4, by up to 0.03 eV. The relaxed WO is taken as the triplet in every method. The spin–orbit shift, which is only rough for a transition metal's ions, is 0.10 eV for this value.", "ωB97M-V": 0.99, "PBE0-D3(BJ)": 1.05, "r²SCAN-D4": 1.16, "B2GP-PLYP-D3(BJ)": 0.84, "CCSD(T)": 0.93}, {"member": "WOI", "note": "The methods disagree on the spin of WOI⁻: the singlet is lower in r²SCAN-D4, by up to 0.04 eV. The relaxed WOI⁻ is taken as the triplet in every method.", "ωB97M-V": 2.01, "PBE0-D3(BJ)": 1.7, "r²SCAN-D4": 1.56, "B2GP-PLYP-D3(BJ)": 1.88, "CCSD(T)": 1.93}, {"member": "WOI2", "ωB97M-V": 2.17, "PBE0-D3(BJ)": 1.96, "r²SCAN-D4": 1.91, "B2GP-PLYP-D3(BJ)": 2.06, "CCSD(T)": 2.16}], "agreement": {"margin": 0.05, "all methods": {"on_each_member's_sign": {"agree": 3, "disagree": 0}, "on_each_pair's_order": {"agree": 3, "disagree": 0}}, "PBE0-D3(BJ) against ωB97M-V": {"on_each_member's_sign": {"agree": 3, "disagree": 0}, "on_each_pair's_order": {"agree": 3, "disagree": 0}, "mean_difference": -0.153, "mean_absolute_difference_as_percent_of_the_mean_size": 11.2, "mean_absolute_difference_in_changes_between_members_as_percent_of_their_mean_size": 31.4}, "r²SCAN-D4 against ωB97M-V": {"on_each_member's_sign": {"agree": 3, "disagree": 0}, "on_each_pair's_order": {"agree": 3, "disagree": 0}, "mean_difference": -0.18, "mean_absolute_difference_as_percent_of_the_mean_size": 17.0, "mean_absolute_difference_in_changes_between_members_as_percent_of_their_mean_size": 52.5}, "B2GP-PLYP-D3(BJ) against ωB97M-V": {"on_each_member's_sign": {"agree": 3, "disagree": 0}, "on_each_pair's_order": {"agree": 3, "disagree": 0}, "mean_difference": -0.13, "mean_absolute_difference_as_percent_of_the_mean_size": 7.5, "mean_absolute_difference_in_changes_between_members_as_percent_of_their_mean_size": 3.4}, "CCSD(T) against ωB97M-V": {"on_each_member's_sign": {"agree": 3, "disagree": 0}, "on_each_pair's_order": {"agree": 3, "disagree": 0}, "mean_difference": -0.05, "mean_absolute_difference_as_percent_of_the_mean_size": 2.9, "mean_absolute_difference_in_changes_between_members_as_percent_of_their_mean_size": 5.9}}}, {"quantity": "the peak of the total cross section for ionisation by electrons, in Å²", "methods_and_checks": ["The binary-encounter-Bethe (BEB) model, on PySCF's Hartree–Fock orbitals with its threshold moved to DFT's ionisation energy, or on G₀W₀'s levels from ωB97X-D3(BJ). Both have core potentials beyond Ne. On 1 measured peak cross section of a transition metal's compound, BEB on Hartree–Fock's levels is off by 0.30 Å² (2.0%), but that is too few to judge."], "members": [{"member": "WO", "note": "The methods disagree on the spin of WO: the singlet is lower in r²SCAN-D4, by up to 0.03 eV. The relaxed WO is taken as the triplet in every method.", "BEB on Hartree–Fock's levels": 6.37, "BEB on G₀W₀'s levels": 7.66}, {"member": "WOI", "BEB on Hartree–Fock's levels": 10.7, "BEB on G₀W₀'s levels": 12.2}, {"member": "WOI2", "BEB on Hartree–Fock's levels": 15.0, "BEB on G₀W₀'s levels": 17.2}], "agreement": {"BEB on G₀W₀'s levels against BEB on Hartree–Fock's levels": {"on_each_member's_sign": {"agree": 3, "disagree": 0}, "on_each_pair's_order": {"agree": 3, "disagree": 0}, "mean_difference": 1.66, "mean_absolute_difference_as_percent_of_the_mean_size": 15.6, "mean_absolute_difference_in_changes_between_members_as_percent_of_their_mean_size": 10.5}}}, {"quantity": "the mean static electronic polarisability, in Å³", "methods_and_checks": ["ωB97M-V without its VV10 term, in PySCF, with all electrons in x2c-TZVPPall and diffuse functions. The polarisability is the electronic part alone, from the dipole in small static fields. The check that follows covers only the members that are marked as within it. On 16 measured polarisabilities (of hydrides, halides, three metallocenes and OsO4), ωB97M-V is off by a mean of 0.31 Å³ (3.6%), which passes the limit of 6% that was set beforehand, as do its trends."], "members": [{"member": "WO", "note": "The methods disagree on the spin of WO: the singlet is lower in r²SCAN-D4, by up to 0.03 eV. The relaxed WO is taken as the triplet in every method.", "ωB97M-V": 9.79}, {"member": "WOI", "ωB97M-V": 12.1}, {"member": "WOI2", "ωB97M-V": 17.1}]}]}